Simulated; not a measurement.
{"formula": "Cs2PbSnI6", "space_group": "P4/mmm", "property": "Bader charges", "method": {"name": "r²SCAN+rVV10, with Bader's analysis of the density", "program": "our DFT code", "known_error": "In our tests on over 100 crystals, our DFT code's and VASP's mean charges of an element differed by 0.01 e in the median, and by about 0.3 e at most, in perchlorates, where our DFT code's match a calculation with all the electrons."}, "notes": ["A Bader charge is not an oxidation state: in a salt it's usually smaller, and in an alloy it also counts how the atoms share the space.", "Our own script averages the atoms' charges, and gives any maximum of the density on a bond between two like atoms of a non-metal or metalloid to those atoms.", "The values leave out spin–orbit coupling.", "The remaining notes are on the crystal's structure and ground state.", "The ground state's two gaps alone don't show whether spin–orbit coupling has inverted the bands.", "Without spin–orbit coupling, the gap in r²SCAN+rVV10 of a compound of Pb, Bi or Po can be far wider than the real one, as it is in PbTe and Bi₂Te₃.", "With spin–orbit coupling a gap in r²SCAN+rVV10 is usually too narrow, unless the bands are inverted, so it needn't be nearer the real one than the gap without."], "structure": {"cell": {"a": 6.217, "c": 12.422}, "sites": [["Cs", "2g", 0, 0, 0.2522], ["Pb", "1c", 0.5, 0.5, 0], ["Sn", "1d", 0.5, 0.5, 0.5], ["I", "2e", 0, 0.5, 0.5], ["I", "2f", 0, 0.5, 0], ["I", "2h", 0.5, 0.5, 0.2529]], "relaxed_in": "r²SCAN+rVV10", "starting_structure": "a calculated one from the Alexandria database"}, "values": {"mean_charges_e": {"Cs": 0.88, "Pb": 0.98, "Sn": 0.98, "I": -0.62}, "mean_basin_volumes_Å3": {"Cs": 47.0, "Pb": 24.9, "Sn": 23.7, "I": 55.1}}, "ground_state": {"method": "r²SCAN+rVV10", "program": "our DFT code", "energy_above_hull_meV_per_atom": 46, "magnetic_order": "none"}, "run_times": {"this_property": ["Our DFT code, r²SCAN+rVV10 single point with Bader charges (10 atoms, 72 k-points): 31 s on 4 vCPUs (Intel Xeon)."]}}